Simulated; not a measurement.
{"formula": "TiSe3", "space_group": "P2_1/m", "property": "Seebeck coefficient against doping and temperature", "of": {"carriers": "electrons"}, "method": {"name": "Boltzmann equation at a constant relaxation time, on HSE06's bands with spin–orbit coupling, as our own script fitted them to its levels and r²SCAN's", "program": "The DFT code and BoltzTraP2 26.3.1", "known_error": "In our tests on five undoped semimetals at 300 K, it had the wrong sign in two, and missed the measured coefficients by 8 to 79 μV/K, while it gave another, Fe₂VAl, a false gap of about 1 eV. In later tests with the DFT code on ScAs and WSi₂, whose bands overlap by over 1 eV, it had the right signs, and missed their small coefficients by up to 7 μV/K. In our tests on 16 doped crystals with gaps under 1 eV in r²SCAN, it missed 66 measured coefficients by 20 μV/K in the median, and nine in ten by under 70. Our checks add no k-points between the lines that a note describes, so a value can occasionally be off by several times what they show, above all where many bands cross near an edge, as in a supercell."}, "notes": ["Each mass is that of one parabolic band with as many electrons and the same conductivity or Seebeck coefficient. Those are of the electrons alone, and count the undoped crystal's own among them.", "While one sign of carrier conducts, the coefficient depends on how the relaxation time changes with energy, and not on its length. The second set of values has scattering in proportion to the density of states, which in doped crystals missed measurements by more, nearly always falling short, and sometimes had the wrong sign.", "Doping only moves the Fermi level in the static crystal's bands, which is crude at 10²¹ per cm³. Phonon drag and polarons are left out, and whether the crystal can be so doped or so heated isn't calculated."], "caution": "Some of these results are doubtful; see the notes after them.", "structure": {"cell": {"a": 5.328, "b": 3.551, "c": 9.28, "beta": 97.81}, "sites": [["Ti", "2e", 0.2144, 0.25, 0.3443], ["Se", "2e", 0.0465, 0.25, 0.8203], ["Se", "2e", 0.6132, 0.25, 0.8277], ["Se", "2e", 0.7371, 0.25, 0.4504]], "relaxed_in": "r²SCAN+rVV10", "starting_structure": "a calculated one from the Alexandria database"}, "values": {"net_doping_per_cm3": [1e+18, 1e+19, 1e+20, 1e+21], "seebeck_coefficient_microvolt_per_K": {"300 K": [-572, -376, -192, -57], "600 K": [-348, -457, -275, -112], "900 K": [-195, -304, -322, -149]}, "seebeck_coefficient_with_scattering_by_density_of_states_microvolt_per_K": {"300 K": [-512, -316, -147, -16], "600 K": [-117, -392, -227, -60], "900 K": [-3, -131, -262, -103]}, "seebeck_coefficient_by_axis_microvolt_per_K": {"best conducting": {"300 K": [-576, -380, -195, -55], "600 K": [-441, -462, -276, -109], "900 K": [-316, -378, -323, -146]}, "second": {"300 K": [-509, -311, -121, -100], "600 K": [341, -391, -206, -164], "900 K": [307, 200, -333, -201]}, "third": {"300 K": [-609, -411, -218, -69], "600 K": [-424, -386, -335, -93], "900 K": [-244, -309, -263, -114]}}, "conductivity_over_relaxation_time_1e18_per_ohm_m_s": {"300 K": [0.062, 0.62, 6.2, 65], "600 K": [0.15, 0.64, 6.3, 64], "900 K": [1.1, 1.3, 6.4, 62]}, "conductivity_over_relaxation_time_by_axis_1e18_per_ohm_m_s": {"best conducting": {"300 K": [0.17, 1.7, 17, 180], "600 K": [0.38, 1.8, 18, 180], "900 K": [2.5, 3.3, 18, 170]}, "second": {"300 K": [0.013, 0.13, 1.0, 8.9], "600 K": [0.054, 0.076, 0.65, 10], "900 K": [0.61, 0.49, 0.92, 11]}, "third": {"300 K": [0.0041, 0.042, 0.47, 3.7], "600 K": [0.016, 0.069, 0.64, 3.8], "900 K": [0.079, 0.1, 0.51, 3.6]}}, "undoped_seebeck_coefficient_microvolt_per_K": {"300 K": -192, "600 K": -190, "900 K": -179}, "undoped_seebeck_coefficient_with_scattering_by_density_of_states_microvolt_per_K": {"300 K": 203, "600 K": 57, "900 K": 12}, "undoped_seebeck_coefficient_by_axis_microvolt_per_K": {"best conducting": {"300 K": -388, "600 K": -328, "900 K": -306}, "second": {"300 K": 801, "600 K": 436, "900 K": 315}, "third": {"300 K": -652, "600 K": -352, "900 K": -232}}, "undoped_conductivity_over_relaxation_time_1e18_per_ohm_m_s": {"300 K": 0.00051, "600 K": 0.13, "900 K": 1.0}, "undoped_conductivity_over_relaxation_time_by_axis_1e18_per_ohm_m_s": {"best conducting": {"300 K": 0.0012, "600 K": 0.3, "900 K": 2.4}, "second": {"300 K": 0.00027, "600 K": 0.07, "900 K": 0.63}, "third": {"300 K": 7.7e-05, "600 K": 0.012, "900 K": 0.077}}, "undoped_carriers_of_each_sign_per_cm3": {"300 K": 4700000000000000.0, "600 K": 1.3e+18, "900 K": 1.1e+19}, "fermi_level_above_the_conduction_band_bottom_eV": {"300 K": [-0.1, -0.04, 0.03, 0.2], "600 K": [-0.23, -0.14, -0.02, 0.18], "900 K": [-0.26, -0.23, -0.08, 0.16]}, "conductivity_mass_in_electron_masses": {"300 K": [0.45, 0.45, 0.45, 0.44], "600 K": [0.45, 0.45, 0.45, 0.44], "900 K": [0.45, 0.45, 0.45, 0.45]}, "seebeck_mass_in_electron_masses": {"300 K": [1.8, 1.9, 1.9, 1.9], "600 K": [1.9, 1.9, 1.9, 2.1], "900 K": [2.0, 2.0, 2.0, 2.0]}, "highest_power_factor_over_relaxation_time_1e10_W_per_m_K2_s": {"300 K": 26, "600 K": 80, "900 K": 140}, "doping_at_that_power_factor_per_cm3": {"300 K": 2e+20, "600 K": 1e+21, "900 K": 1e+21}, "seebeck_coefficient_at_that_power_factor_microvolt_per_K": {"300 K": -136, "600 K": -112, "900 K": -149}, "gap_of_these_bands_eV": 0.46}, "ground_state": {"method": "r²SCAN+rVV10", "program": "dft", "energy_above_hull_meV_per_atom": 11, "magnetic_order": "none"}, "notes_on_the_results": {"notes": ["The bands are r²SCAN's, corrected by a fit to HSE06's own levels at 42 k-points. Near the edges the fit misses a point that is left out of it by about 7 meV, on average.", "The bands have a gap of 0.46 eV, against a gap of 0.14 eV in r²SCAN with spin–orbit coupling. HSE06 was made self-consistent on a thin k-mesh, which can widen a narrow gap by about 0.05 eV.", "Within 0.3 eV of their bottom, the conduction bands have minima at the zone-boundary point k = (0.5, 0, 0) (one valley), at the zone-boundary point k = (0.5, 0, −0.5) (one valley, 0.04 eV higher), at the zone-boundary point k = (0.5, 0, −0.5) (one valley, 0.16 eV higher) and at the zone-boundary point k = (0, 0, 0.5) (one valley, 0.17 eV higher). Here k is in the reciprocal axes of the conventional cell. Valleys with a barrier of under 15 meV between them count as one. Where two bands cross, the interpolation can make the crossing look like a valley.", "The sums count the calculated bands' states within 1.2 eV of the band edges, with BoltzTraP2's limit on the Fermi function's argument (fd._FD_XMAX) set to 60. For the second set, our script finds the mean squared velocity at each energy in bins of 0.005 meV, on up to eight randomly shifted k-meshes.", "BoltzTraP2 interpolated the bands from 1,710 k-points that symmetry leaves distinct, and misses further points near the edges by about 3 meV. The crystal's lattice planes lie up to 9.2 Å apart, so each k-point near a band edge was put on a line of 16 across the zone, at right angles to those planes. As a check, the sums were repeated with lines of half as many, and with a Fourier series that is smoother from one line to the next, each time with other random shifts. That changes the given tables of Seebeck coefficients and conductivities by 3% or less, with a coefficient's size taken as at least 86 μV/K and at most 500.", "The undoped crystal's own electrons and holes change the coefficient by 10 μV/K or more up to 10¹⁹ per cm³ at 600 K and up to 10¹⁹ at 900 K, and the second set's often at heavier doping and lower temperature too. Those values hang on the gap, and on giving electrons and holes the same relaxation time.", "The undoped values hang on the gap, and the coefficient above all on the assumption that electrons and holes have the same relaxation time. At 300, 600 and 900 K the two sets disagree even in its sign, so the bands alone don't settle it. At 300 K they hold only for a perfect crystal, since a real one's defects can outnumber so few carriers.", "The values without an axis are for grains of all orientations side by side. In so low a symmetry the axes are the conductivity's principal ones, which are found anew at each doping and temperature. It can conduct under 5% as well along the second and along the third as it does at best, so the coefficient there is of little use, and a few carriers of the other sign can set it.", "The highest power factor is sought among the dopings of 10¹⁷ to 10²¹ per cm³ that give the coefficient the carriers' own sign, and leave the Fermi level within 0.5 eV of the gap. At 600 and 900 K it is still rising at one of those limits.", "The remaining notes are on the crystal's structure and ground state.", "In r²SCAN+rVV10, a gap as narrow as this crystal's is often half the real one, or less."]}, "run_times": {"this_property": ["r²SCAN single point, 2 runs (8 atoms): 6 s (60 k-points) and 12 s (224 k-points) on 4 vCPUs (Intel Xeon 6975P-C).", "r²SCAN single point with band energies, 2 runs (8 atoms, 140 k-points): 11 s (bands at 190 k-points) and 15 s (bands at 28 k-points) on 4 vCPUs.", "r²SCAN+SOC single point with band energies, 21 runs (8 atoms, 120 k-points): from 10 s (bands at 12 k-points) to 78 s (bands at 114 k-points) on 16 vCPUs, summing to 12 min.", "Gaussian-process model of a hybrid's correction to the bands, 3 runs: 1 to 2 s each on 4 vCPUs (AMD EPYC), summing to 5 s.", "HSE06+SOC single point with band energies, 2 runs (8 atoms, 30 k-points, light settings): 72 s (bands at 12 k-points) and 88 s (bands at 18 k-points) on 16 vCPUs (AMD EPYC).", "BoltzTraP2, band interpolation and Boltzmann transport, 3 runs (8 atoms, 9 bands): from 14 s (898 irreducible k-points) to 24 s (1,710 irreducible k-points) on 4 vCPUs (AMD EPYC), summing to 56 s.", "BoltzTraP2, band interpolation and search for valleys (8 atoms, 9 bands, 573 irreducible k-points): 4 s on 4 vCPUs (AMD EPYC).", "Together these used 4.0 vCPU-hours."]}}